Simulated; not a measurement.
{"formula": "Sc3MgAg", "space_group": "Cmcm", "property": "plasma frequency and Fermi velocity", "method": {"name": "r²SCAN", "program": "The DFT code and BoltzTraP2 26.3.1", "known_error": "In our tests on 28 metals, its plasma frequencies missed the measured ones by 13% in the median and were mostly too high, most of all in the magnets Fe and FeSn, at 1.7 and 2.6 times the measured."}, "notes": ["BoltzTraP2 interpolated the bands from 1080 irreducible k-points. The sums over the Fermi surface are at 300 K, without spin–orbit coupling. The plasma frequency is Drude's, unscreened. All electrons are taken to have one mean free path λ, which isn't calculated. Correlations that make electrons heavier are left out.", "These are the figures of the magnetic order that is given, and can change much with that order.", "The remaining notes are on the crystal's structure and ground state.", "r²SCAN can give a metal moments that are too large, or that the real one lacks, and can choose the wrong order."], "caution": "The crystal's structure or ground state is in some doubt; see the notes after the results.", "structure": {"cell": {"a": 4.854, "b": 18.867, "c": 4.829}, "sites": [["Sc", "4c", 0, 0.0553, 0.25], ["Sc", "4c", 0, 0.2499, 0.25], ["Sc", "4c", 0, 0.4415, 0.25], ["Mg", "4c", 0, 0.8478, 0.25], ["Ag", "4c", 0, 0.6575, 0.25]], "relaxed_in": "r²SCAN", "starting_structure": "a calculated one from the Alexandria database"}, "values": {"plasma_frequency_eV": 2.77, "rms_fermi_velocity_1e5_m_per_s": 3.01, "resistivity_times_mean_free_path_1e-16_ohm_m2": 21.0, "lowest_plasma_frequency_eV": 2.31, "highest_plasma_frequency_eV": 3.12, "resistivity_times_mean_free_path_along_best_axis_1e-16_ohm_m2": 17.2, "resistivity_times_mean_free_path_along_worst_axis_1e-16_ohm_m2": 28.2, "spin_polarisation_of_current_percent": -42}, "ground_state": {"method": "r²SCAN", "program": "dft", "energy_above_hull_meV_per_atom": 46, "magnetic_order": "ferromagnetic", "kind_of_order_is_decided_in_this_method": false}, "notes_on_the_results": {"notes": ["The plasma frequency is 3.12 eV along c, 2.82 along a and 2.31 along b, with a root mean square of 2.77.", "The resistivity times λ is 17.2 × 10⁻¹⁶ Ω m² along c, 20.3 along a and 28.2 along b, with a harmonic mean of 21.0.", "The mean plasma frequency is 1.49 eV for the majority spin and 2.33 eV for the minority spin, which add in squares. In these sums the two spins have 0.36 and 0.36 states per eV and atom, with root-mean-square velocities of 2.29 and 3.59 × 10⁵ m/s. With one relaxation time, the current's spin polarisation is 42%, in favour of the minority spin.", "The remaining notes are on the crystal's structure and ground state.", "The magnetic order is undecided, since the lowest states are too close to rank with confidence."]}, "run_times": {"this_property": ["r²SCAN single point with band energies, 8 runs (10 atoms, 400 k-points, spin-polarised): from 25 s (bands at 79 k-points) to 50 s (bands at 540 k-points) on 16 vCPUs (AMD EPYC), summing to 4.9 min.", "BoltzTraP2, band interpolation and Boltzmann transport, 4 runs (10 atoms): from 6 s (16 bands, 79 irreducible k-points) to 12 s (17 bands, 1,080 irreducible k-points) on 4 vCPUs (AMD EPYC), summing to 32 s.", "Together these used 81 vCPU-minutes."]}}